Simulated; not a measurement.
{"formula": "La3CuO2Se3", "space_group": "Pnma", "property": "spin–orbit splittings at the band edges", "method": {"name": "r²SCAN with spin–orbit coupling", "program": "dft", "known_error": "In our tests on 11 semiconductors with no atom heavier than tellurium, r²SCAN's split-off energies were typically 5% under the measured ones (in Carrier and Wei, arXiv:cond-mat/0403409), while its gaps are usually too narrow, and its spin splittings have had only one test against measurement (Sakano et al., arXiv:1205.3005)."}, "notes": ["The bands, and so the gap, were made self-consistent with spin–orbit coupling, with no atom moved.", "The crystal has an inversion, which with time reversal keeps every level twofold, so no band's spins are split.", "The remaining notes are on the crystal's structure and ground state.", "r²SCAN puts Cu's and Ag's filled d levels too high, so such a compound's gap is typically 0.6 to 1.1 eV too narrow, and can close."], "values": {"r²SCAN_gap_without_the_coupling_eV": 1.04, "r²SCAN_gap_with_the_coupling_eV": 1.02, "valence_top_at": "Γ", "conduction_bottom_at": "Γ", "valence_spin_splitting_meV": 0, "valence_spin_splitting_coefficient_α_eV_Å": 0, "conduction_spin_splitting_meV": 0, "conduction_spin_splitting_coefficient_α_eV_Å": 0}, "structure": {"cell": {"a": 14.538, "b": 4.044, "c": 12.858}, "sites": [["La", "4c", 0.0755, 0.25, 0.0944], ["La", "4c", 0.2962, 0.25, 0.3928], ["La", "4c", 0.3599, 0.25, 0.094], ["Cu", "4c", 0.4123, 0.25, 0.8255], ["O", "4c", 0.2239, 0.25, 0.9914], ["O", "4c", 0.4282, 0.25, 0.4942], ["Se", "4c", 0.0564, 0.25, 0.7671], ["Se", "4c", 0.0872, 0.25, 0.431], ["Se", "4c", 0.2806, 0.25, 0.707]], "relaxed_in": "r²SCAN", "starting_structure": "a guess, made by putting other elements into another crystal's structure, and relaxing or resizing it with learned potentials"}, "ground_state": {"method": "r²SCAN", "program": "dft", "energy_above_hull_meV_per_atom": 0, "magnetic_order": "none"}, "notes_on_the_results": {"notes": ["Without the coupling, neither edge is a threefold level that lies clear of the other bands, so no split-off energy is given."]}, "run_times": {"this_property": ["r²SCAN+SOC single point with band energies (36 atoms, 12 k-points, with a search for the band edges over many further k-points): 2.0 min on 16 vCPUs (AMD EPYC)."]}}